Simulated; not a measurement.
{"formula": "W3CrB3", "space_group": "Cmcm", "property": "relaxed structure and formation energy", "method": {"name": "r²SCAN", "program": "our DFT code", "known_error": "On alloys and other crystals with few anions or none in our tests, it missed measured formation enthalpies by 0.05 eV per atom and volumes by 1.5% on average. Its competing phases and elements may have used any of our builds. Put on one zero, their energies agreed within 0.13 meV per atom in nine of ten, but about one magnetic run in fifty ended in another state."}, "notes": ["A learned potential took the relaxation's first steps, and DFT finished it. No distortion of lower symmetry was looked for, except any that an order of spins or orbitals brings, so the crystal may be unstable against one.", "The values with spin–orbit coupling rest on a further run, with no atom moved. All the others leave it out. In our tests on six compounds, our DFT code and VASP differed by 0.01 eV per atom on average in the coupling's effect on the formation energy.", "The hull is built from a list of measured and predicted phases of these elements, in the same method. Most of those were relaxed by a learned potential and then loosely by DFT, which in a few left the potential's cell as it was.", "In our tests the cohesive energies of 22 transition metals missed by 0.4 eV per atom on average, and a compound carries its elements' errors in proportion.", "The states at the Fermi level are averaged over about 0.1 eV.", "A label such as W1 counts that element's sites, in the structure's order.", "The formation energy is relative to bcc W, antiferromagnetic bcc Cr and α-rhombohedral B.", "Our list of phases has no other structure of this formula, so none was compared.", "r²SCAN puts the magnetic metals Cr, Fe and Co too low in energy beside many of their compounds, so one that has been made can seem unstable, most of all where that element is among its competing phases. In our tests, the formation energies of CoSb, Co₂P, Zr₂Co, HfCo₂, FeGe, FeSi and Cr₃Si lay about 0.1 to 0.2 eV per atom above measured ones, but those of Pt's alloys with Cr or Fe (CrPt₃, FePt, FePt₃ and Fe₃Pt) lay about as far below."], "structure": {"cell": {"a": 3.101, "b": 8.592, "c": 11.014}, "sites": [["W", "4c", 0, 0.0068, 0.25], ["W", "8f", 0, 0.2951, 0.1077], ["Cr", "4a", 0, 0, 0], ["B", "4c", 0, 0.7149, 0.25], ["B", "8f", 0, 0.404, 0.6088]], "relaxed_in": "r²SCAN", "before_relaxation": {"source": "a calculated one, made by putting other elements into a structure from the Materials Project or the Crystallography Open Database and relaxing it with the learned potential PET-OMat", "space_group": "Cmcm", "cell": {"a": 3.113, "b": 8.674, "c": 11.061}, "sites": [["W", "4c", 0, 0.003, 0.25], ["W", "8f", 0, 0.2939, 0.1078], ["Cr", "4a", 0, 0, 0], ["B", "4c", 0, 0.711, 0.25], ["B", "8f", 0, 0.4053, 0.6097]]}}, "values": {"formation_energy_eV_per_atom": -0.348, "energy_above_hull_meV_per_atom": 26, "cohesive_energy_eV_per_atom": 6.91, "band_gap_eV": 0.0, "states_at_fermi_level_per_eV_per_atom": 0.37, "unenhanced_sommerfeld_coefficient_mJ_per_K2_per_mol_of_atoms": 0.87, "density_g_per_cm3": 14.4, "volume_Å3_per_atom": 10.48, "magnetic_order": "none", "formation_energy_with_spin_orbit_eV_per_atom": -0.331, "band_gap_with_spin_orbit_eV": 0.0, "states_at_fermi_level_with_spin_orbit_per_eV_per_atom": 0.37, "dimensions_of_bonding": 3, "is_polar": false, "nearest_neighbours_Å": {"B–B": 1.86, "Cr–B": 2.13, "W–B": 2.31}, "neighbours": {"W1": "7 B (4 at 2.33, 2 at 2.37 and 1 at 2.51 Å), 2 Cr at 2.75 Å and 8 W (4 at 2.86, 2 at 2.93 and 2 at 3.10 Å)", "W2": "6 B (4 at 2.31, 1 at 2.56 and 1 at 2.59 Å), 3 Cr (2 at 2.63 and 1 at 2.80 Å) and 8 W at 2.86 to 3.13 Å", "Cr": "4 B at 2.13 Å and 8 W (4 at 2.63, 2 at 2.75 and 2 at 2.80 Å)", "B1": "2 B at 1.86 Å (113° apart) and 7 W (4 at 2.31, 2 at 2.37 and 1 at 2.51 Å)", "B2": "1 B at 1.86 Å, 2 Cr at 2.13 Å and 6 W at 2.31 to 2.59 Å"}, "shortest_distances_of_other_pairs_Å": {"Cr–Cr": 3.1}, "lowest_mixture_of_other_formulas": [{"formula": "W2CrB2", "space_group": "P4/mbm", "share_of_atoms": 0.714, "formation_energy_eV_per_atom": -0.371, "structure_is_by_analogy": true}, {"formula": "WB", "space_group": "I4_1/amd", "share_of_atoms": 0.286, "formation_energy_eV_per_atom": -0.379, "structure_is_from": "the Materials Project"}], "energy_above_that_mixture_meV_per_atom": 26}, "notes_on_the_results": {"notes": ["No lower state came from starting with parallel or opposed spins."]}, "run_times": {"relaxation_and_ground_state": ["The learned potential PET-OMat, first guess at the structure, which DFT may not use (14 atoms): 8 s on 4 vCPUs (AMD EPYC).", "Our DFT code, r²SCAN single point, 3 runs (14 atoms): from 15 s (300 k-points, light settings) to 17 s (320 k-points, light settings) on 4 vCPUs (AMD EPYC), summing to 48 s.", "Our DFT code, r²SCAN single point, 15 runs: from 9 s (14 atoms, 300 k-points, spin-polarised, light settings) to 38 s (28 atoms, 160 k-points, spin-polarised, light settings) on 16 vCPUs (AMD EPYC), summing to 4.7 min.", "Our DFT code, r²SCAN relaxation, 7 runs: from 14 s (14 atoms, 288 k-points, 6 steps) to 78 s (28 atoms, 108 k-points, spin-polarised, 8 steps) on 16 vCPUs (AMD EPYC), summing to 5.2 min.", "Our DFT code, r²SCAN single point with band energies (14 atoms, 300 k-points, bands at 269 k-points): 13 s on 16 vCPUs (AMD EPYC).", "Our DFT code, r²SCAN single point with density of states (14 atoms, 180 k-points, 1,440-point k-mesh for the density of states): 13 s on 16 vCPUs (AMD EPYC).", "Our DFT code, r²SCAN+SOC single point with density of states (14 atoms, 180 k-points, 1,440-point k-mesh for the density of states): 30 s on 16 vCPUs (AMD EPYC).", "Together these used 3.0 vCPU-hours."]}}